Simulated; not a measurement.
{"formula": "NiIn2SnO6", "space_group": "R3", "property": "relaxed structure and formation energy", "method": {"name": "r²SCAN+U (U = 2.4 eV on Ni)", "program": "dft", "known_error": "On oxides and halides with a U in our tests, it missed measured formation enthalpies by 0.03 eV per atom and volumes by 1% on average. Its competing phases and elements may have used any of our builds. Put on one zero, their energies agreed within 0.13 meV per atom in nine of ten, but about one magnetic run in fifty ended in another state."}, "notes": ["A learned potential took the relaxation's first steps, and DFT finished it. No distortion of lower symmetry was looked for, except any that an order of spins or orbitals brings, so the crystal may be unstable against one.", "The values with spin–orbit coupling rest on a further run, with no atom moved and the spins started along c. All the others leave it out.", "The hull is built from a list of measured and predicted phases of these elements, in the same method. Most of those were relaxed by a learned potential and then loosely by DFT, which in a few left the potential's cell as it was.", "The energies of the metals with a U, and of O₂, F₂ and Cl₂, each have a shift that is fitted to measured formation enthalpies.", "A label such as In1 counts that element's sites, in the structure's order.", "Our list of phases has no other structure of this formula, so none was compared.", "Its gap is called direct or indirect in the zone of the magnetic cell, which is twice as large as the crystal's primitive cell and folds its bands.", "In our tests on oxides of divalent Mn or Ni, the gap in r²SCAN with a U was mostly too narrow, by up to 1.8 eV.", "r²SCAN+U can choose the wrong magnetic order, or give one to a crystal that really has none."], "structure": {"cell": {"a": 5.378, "c": 14.243}, "sites": [["Ni", "3a", 0, 0, 0], ["In", "3a", 0, 0, 0.2129], ["In", "3a", 0, 0, 0.7122], ["Sn", "3a", 0, 0, 0.5009], ["O", "9b", 0.0183, 0.7137, 0.5996], ["O", "9b", 0.0218, 0.3111, 0.1007]], "relaxed_in": "r²SCAN+U (U = 2.4 eV on Ni)", "before_relaxation": {"source": "a calculated one from the Alexandria database", "space_group": "R3", "cell": {"a": 5.443, "c": 14.43}, "sites": [["Ni", "3a", 0, 0, 0], ["In", "3a", 0, 0, 0.2133], ["In", "3a", 0, 0, 0.7125], ["Sn", "3a", 0, 0, 0.5012], ["O", "9b", 0.0188, 0.7135, 0.6001], ["O", "9b", 0.0216, 0.31, 0.1009]]}}, "values": {"formation_energy_eV_per_atom": -1.768, "energy_above_hull_meV_per_atom": 39, "band_gap_eV": 1.91, "gap_is_direct": true, "least_direct_gap_eV": 1.91, "density_g_per_cm3": 7.03, "volume_Å3_per_atom": 11.89, "magnetic_order": "antiferromagnetic", "kind_of_order_is_decided_in_this_method": true, "net_moment_μB_per_formula_unit": 0.0, "formation_energy_with_spin_orbit_eV_per_atom": -1.764, "band_gap_with_spin_orbit_eV": 1.9, "dimensions_of_bonding": 3, "is_polar": true, "nearest_neighbours_Å": {"Sn–O": 2.04, "Ni–O": 2.07, "In–O": 2.11}, "neighbours": {"Ni": "6 O (3 at 2.07 and 3 at 2.16 Å) [NiO₆ octahedron, angles 81 to 100°]", "In1": "6 O (3 at 2.11 and 3 at 2.27 Å) [InO₆ octahedron, angles 76 to 108°]", "In2": "6 O (3 at 2.12 and 3 at 2.26 Å) [InO₆ octahedron, angles 75 to 107°]", "Sn": "6 O (3 at 2.04 and 3 at 2.12 Å) [SnO₆ octahedron, angles 81 to 100°]", "O1": "1 Ni at 2.07 Å, 2 In at 2.11 and 2.26 Å and 1 Sn at 2.12 Å", "O2": "1 Sn at 2.04 Å, 2 In at 2.12 and 2.27 Å and 1 Ni at 2.16 Å"}, "shortest_distances_of_other_pairs_Å": {"In–Sn": 3.01, "Ni–In": 3.03, "Ni–Sn": 3.9, "In–In": 3.9}, "lowest_mixture_of_other_formulas": [{"formula": "In2O3", "space_group": "Ia-3", "share_of_atoms": 0.5, "formation_energy_eV_per_atom": -1.94, "structure_is_from": "the Materials Project"}, {"formula": "SnO2", "space_group": "P4_2/mnm", "share_of_atoms": 0.3, "formation_energy_eV_per_atom": -1.968, "structure_is_from": "the Materials Project"}, {"formula": "NiO", "space_group": "Fm-3m", "share_of_atoms": 0.2, "formation_energy_eV_per_atom": -1.234, "structure_is_from": "the Materials Project"}], "energy_above_that_mixture_meV_per_atom": 39}, "notes_on_the_results": {"notes": ["Through its 6 O, Ni shares a face with 1 In, edges with 3 In, and corners with 3 In and 6 Sn. Through its 6 O, In1 shares a face with 1 Ni, edges with 3 Sn, and corners with 3 Ni and 6 In (In–O–In 126°). Through its 6 O, In2 shares a face with 1 Sn, edges with 3 Ni, and corners with 6 In (In–O–In 126°) and 3 Sn. Through its 6 O, Sn shares a face with 1 In, edges with 3 In, and corners with 6 Ni and 3 In.", "The formation energy is relative to Ni's fitted energy, tetragonal In, grey Sn and O₂'s fitted energy.", "Occupations of the d shells' natural orbitals, out of 1 for each spin, with U = 2.4 eV on Ni: Ni, majority 1.00 × 3, 0.99 × 2 and minority 1.00 × 3, 0.13 × 2."]}, "run_times": {"relaxation_and_ground_state": ["The learned potential PET-OMat, first guess at the structure, which DFT may not use (10 atoms): 13 s on 4 vCPUs (AMD EPYC).", "r²SCAN+U single point, 5 runs: from 9 s (10 atoms, 4×4×4 k-mesh, light settings) to 30 s (10 atoms, 7×7×7 k-mesh, spin-polarised) on 4 vCPUs (AMD EPYC), summing to 83 s.", "r²SCAN+U single point, 4 runs (spin-polarised): from 9 s (20 atoms, 32 k-points, light settings) to 23 s (20 atoms, 196 k-points) on 16 vCPUs (AMD EPYC), summing to 66 s.", "r²SCAN+U relaxation (10 atoms, 98 k-points, spin-polarised, 6 steps): 18 s on 16 vCPUs (AMD EPYC).", "r²SCAN+U single point with band energies, 2 runs (20 atoms, 196 k-points, spin-polarised): 22 s (bands at 10 k-points) and 38 s (bands at 46 k-points) on 16 vCPUs (AMD EPYC).", "r²SCAN+U single point with band energies (20 atoms, 32 k-points, bands at 10 k-points, spin-polarised): 28 s on 4 vCPUs (AMD EPYC).", "r²SCAN+U+SOC single point with band energies (20 atoms, 32 k-points, bands at 10 k-points): 59 s on 16 vCPUs (AMD EPYC).", "Together these used 62 vCPU-minutes."]}}